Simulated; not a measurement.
{"series": "Permittivity and gap: a (hkl) superlattice of rutile TiO₂ and HfO₂, with 3 and 3 planes of cations in turn, stress-free", "what_changes": "the layers' plane", "about": "These values are gathered from the members' own records, and the series may have further members that aren't given here. A pair of members is compared in the methods that have both. The methods disagree on it if two put it in opposite orders, each by more than any stated margin, and it's otherwise too close to tell if one is within that margin. Signs are counted likewise. A percentage is null where the mean size is within the margin. Agreement between methods doesn't show that they're right.", "quantities": [{"quantity": "1000 over the static permittivity normal to the layers", "methods_and_checks": ["DFT in VASP at 0 K, in small ordered cells, from structures that the learned potential PET-MAD proposed. Each functional has its own relaxations. A ferroelectric cell's permittivity is that of one frozen domain. So a dopant or strain that makes it more polar can lower it here, and yet raise it at room temperature, by bringing the Curie point nearer. No such permittivity has a check against measurements. Of the checks against measurements that bear on such cells, r²SCAN+rVV10 passed 1 and missed 2, as the members' records say. None was of a superlattice. Undoped rutile TiO₂ is much too soft here. Its permittivity in r²SCAN+rVV10 is about 270 along a and 440 along c, against a measured 90 and 167 at room temperature, and 115 and 251 at 4 K (Samara and Peercy). So it probably turns polar too readily with strain or dopants. In PBEsol even the stress-free crystal distorts, by its vibration at (½, ½, ¼), which the real one doesn't."], "members": [{"member": "(001)", "note": "By formal charges, its ions' shifts give a polarisation in µC/cm² of 8.1 in r²SCAN+rVV10, 10 in PBEsol and 5.3 in the LDA. Its own record lists a doubt.", "r²SCAN+rVV10": 15.9, "PBEsol": 14.4, "LDA": 15.9}, {"member": "(100)", "note": "By formal charges, its ions' shifts give a polarisation in µC/cm² of 19 in r²SCAN+rVV10, 21.6 in PBEsol and 18.4 in the LDA. Its own record lists a doubt.", "r²SCAN+rVV10": 27.3, "PBEsol": 26.3, "LDA": 26.4}], "agreement": {"margin": 0.4, "all methods": {"on_each_member's_sign": {"agree": 2, "disagree": 0}, "on_each_pair's_order": {"agree": 1, "disagree": 0}}, "PBEsol against r²SCAN+rVV10": {"on_each_member's_sign": {"agree": 2, "disagree": 0}, "on_each_pair's_order": {"agree": 1, "disagree": 0}, "mean_difference": -1.25, "mean_absolute_difference_as_percent_of_the_mean_size": 5.8, "mean_absolute_difference_in_changes_between_members_as_percent_of_their_mean_size": 4.4}, "LDA against r²SCAN+rVV10": {"on_each_member's_sign": {"agree": 2, "disagree": 0}, "on_each_pair's_order": {"agree": 1, "disagree": 0}, "mean_difference": -0.45, "mean_absolute_difference_as_percent_of_the_mean_size": 2.1, "mean_absolute_difference_in_changes_between_members_as_percent_of_their_mean_size": 7.9}}}, {"quantity": "1000 over the mean static permittivity", "methods_and_checks": ["DFT in VASP at 0 K, in small ordered cells, from structures that the learned potential PET-MAD proposed. Each functional has its own relaxations. A ferroelectric cell's permittivity is that of one frozen domain. So a dopant or strain that makes it more polar can lower it here, and yet raise it at room temperature, by bringing the Curie point nearer. No such permittivity has a check against measurements. Of the checks against measurements that bear on such cells, r²SCAN+rVV10 passed 1 and missed 2, as the members' records say. None was of a superlattice. Undoped rutile TiO₂ is much too soft here. Its permittivity in r²SCAN+rVV10 is about 270 along a and 440 along c, against a measured 90 and 167 at room temperature, and 115 and 251 at 4 K (Samara and Peercy). So it probably turns polar too readily with strain or dopants. In PBEsol even the stress-free crystal distorts, by its vibration at (½, ½, ¼), which the real one doesn't."], "members": [{"member": "(001)", "note": "By formal charges, its ions' shifts give a polarisation in µC/cm² of 8.1 in r²SCAN+rVV10, 10 in PBEsol and 5.3 in the LDA. Its own record lists a doubt.", "r²SCAN+rVV10": 10.3, "PBEsol": 13.1, "LDA": 4.5}, {"member": "(100)", "note": "By formal charges, its ions' shifts give a polarisation in µC/cm² of 19 in r²SCAN+rVV10, 21.6 in PBEsol and 18.4 in the LDA. Its own record lists a doubt.", "r²SCAN+rVV10": 25.4, "PBEsol": 26.2, "LDA": 24.6}], "agreement": {"margin": 0.4, "all methods": {"on_each_member's_sign": {"agree": 2, "disagree": 0}, "on_each_pair's_order": {"agree": 1, "disagree": 0}}, "PBEsol against r²SCAN+rVV10": {"on_each_member's_sign": {"agree": 2, "disagree": 0}, "on_each_pair's_order": {"agree": 1, "disagree": 0}, "mean_difference": 1.8, "mean_absolute_difference_as_percent_of_the_mean_size": 10.1, "mean_absolute_difference_in_changes_between_members_as_percent_of_their_mean_size": 13.2}, "LDA against r²SCAN+rVV10": {"on_each_member's_sign": {"agree": 2, "disagree": 0}, "on_each_pair's_order": {"agree": 1, "disagree": 0}, "mean_difference": -3.3, "mean_absolute_difference_as_percent_of_the_mean_size": 18.5, "mean_absolute_difference_in_changes_between_members_as_percent_of_their_mean_size": 33.1}}}, {"quantity": "the permittivity between fields of ±1 MV/cm normal to the layers", "methods_and_checks": ["DFT in VASP at 0 K, in small ordered cells, from structures that the learned potential PET-MAD proposed. Each functional has its own relaxations. Of the checks against measurements that bear on such cells, r²SCAN+rVV10 passed none and missed 1, as the members' records say. None was of a superlattice."], "members": [{"member": "(001)", "note": "Its own record lists a doubt.", "r²SCAN+rVV10": 62.4, "PBEsol": 68.8, "LDA": 62.6}, {"member": "(100)", "note": "Its own record lists a doubt.", "r²SCAN+rVV10": 36.5, "PBEsol": 37.8, "LDA": 37.8}], "agreement": {"margin": 1.9, "all methods": {"on_each_member's_sign": {"agree": 2, "disagree": 0}, "on_each_pair's_order": {"agree": 1, "disagree": 0}}, "PBEsol against r²SCAN+rVV10": {"on_each_member's_sign": {"agree": 2, "disagree": 0}, "on_each_pair's_order": {"agree": 1, "disagree": 0}, "mean_difference": 3.85, "mean_absolute_difference_as_percent_of_the_mean_size": 7.8, "mean_absolute_difference_in_changes_between_members_as_percent_of_their_mean_size": 19.7}, "LDA against r²SCAN+rVV10": {"on_each_member's_sign": {"agree": 2, "disagree": 0}, "on_each_pair's_order": {"agree": 1, "disagree": 0}, "mean_difference": 0.75, "mean_absolute_difference_as_percent_of_the_mean_size": 1.5, "mean_absolute_difference_in_changes_between_members_as_percent_of_their_mean_size": 4.2}}}, {"quantity": "the gap, in eV", "methods_and_checks": ["DFT in VASP at 0 K, in small ordered cells, from structures that the learned potential PET-MAD proposed. Each functional has its own relaxations, but for the hybrids and any G₀W₀, which are on the r²SCAN+rVV10 structures. Of the checks against measurements that bear on such cells, HSE06 passed 1 and missed none, as the members' records say. None was of a superlattice."], "members": [{"member": "(001)", "note": "Its own record lists a doubt.", "r²SCAN+rVV10": 2.67, "PBEsol": 2.35, "LDA": 2.26, "HSE06": 3.88, "dielectric-dependent hybrid": 3.83}, {"member": "(100)", "note": "Its own record lists a doubt.", "r²SCAN+rVV10": 2.63, "PBEsol": 2.3, "LDA": 2.25, "HSE06": 3.81, "dielectric-dependent hybrid": 3.81}], "agreement": {"margin": 0.02, "all methods": {"on_each_member's_sign": {"agree": 2, "disagree": 0}, "on_each_pair's_order": {"agree": 0, "disagree": 0, "too_close_to_tell": 1}}, "PBEsol against r²SCAN+rVV10": {"on_each_member's_sign": {"agree": 2, "disagree": 0}, "on_each_pair's_order": {"agree": 1, "disagree": 0}, "mean_difference": -0.325, "mean_absolute_difference_as_percent_of_the_mean_size": 12.3, "mean_absolute_difference_in_changes_between_members_as_percent_of_their_mean_size": 25.0}, "LDA against r²SCAN+rVV10": {"on_each_member's_sign": {"agree": 2, "disagree": 0}, "on_each_pair's_order": {"agree": 0, "disagree": 0, "too_close_to_tell": 1}, "mean_difference": -0.395, "mean_absolute_difference_as_percent_of_the_mean_size": 14.9, "mean_absolute_difference_in_changes_between_members_as_percent_of_their_mean_size": 75.0}, "HSE06 against r²SCAN+rVV10": {"on_each_member's_sign": {"agree": 2, "disagree": 0}, "on_each_pair's_order": {"agree": 1, "disagree": 0}, "mean_difference": 1.2, "mean_absolute_difference_as_percent_of_the_mean_size": 45.1, "mean_absolute_difference_in_changes_between_members_as_percent_of_their_mean_size": 75.0}, "dielectric-dependent hybrid against r²SCAN+rVV10": {"on_each_member's_sign": {"agree": 2, "disagree": 0}, "on_each_pair's_order": {"agree": 0, "disagree": 0, "too_close_to_tell": 1}, "mean_difference": 1.17, "mean_absolute_difference_as_percent_of_the_mean_size": 44.2, "mean_absolute_difference_in_changes_between_members_as_percent_of_their_mean_size": 50.0}}}]}